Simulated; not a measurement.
{"formula": "Mg2PdBi", "space_group": "P4/mmm", "property": "plasma frequency and Fermi velocity", "method": {"name": "r²SCAN", "program": "The DFT code and BoltzTraP2 26.3.1", "known_error": "In our tests on 28 metals, its plasma frequencies missed the measured ones by 13% in the median and were mostly too high, most of all in the magnets Fe and FeSn, at 1.7 and 2.6 times the measured."}, "notes": ["BoltzTraP2 interpolated the bands from 228 irreducible k-points. The sums over the Fermi surface are at 300 K, without spin–orbit coupling. The plasma frequency is Drude's, unscreened. All electrons are taken to have one mean free path λ, which isn't calculated. Correlations that make electrons heavier are left out."], "values": {"plasma_frequency_eV": 7.29, "rms_fermi_velocity_1e5_m_per_s": 11.1, "resistivity_times_mean_free_path_1e-16_ohm_m2": 11.1, "lowest_plasma_frequency_eV": 6.75, "highest_plasma_frequency_eV": 7.55, "resistivity_times_mean_free_path_along_best_axis_1e-16_ohm_m2": 10.7, "resistivity_times_mean_free_path_along_worst_axis_1e-16_ohm_m2": 11.9}, "structure": {"cell": {"a": 3.295, "c": 7.767}, "sites": [["Mg", "2g", 0, 0, 0.1905], ["Pd", "1c", 0.5, 0.5, 0], ["Bi", "1d", 0.5, 0.5, 0.5]], "relaxed_in": "r²SCAN", "starting_structure": "a calculated one from the Alexandria database"}, "ground_state": {"method": "r²SCAN", "program": "dft", "energy_above_hull_meV_per_atom": 112, "magnetic_order": "none"}, "notes_on_the_results": {"notes": ["The plasma frequency is 7.55 eV in the ab plane and 6.75 along c, with a root mean square of 7.29. On their own k-mesh, these sums have 0.35 states per eV and atom at the Fermi level.", "The resistivity times λ is 10.7 × 10⁻¹⁶ Ω m² in the ab plane and 11.9 along c, with a harmonic mean of 11.1."]}, "run_times": {"this_property": ["r²SCAN single point with band energies, 3 runs (4 atoms, 576 k-points): from 13 s (bands at 92 k-points) to 26 s (bands at 320 k-points) on 4 vCPUs (AMD EPYC), summing to 57 s.", "BoltzTraP2, band interpolation and Boltzmann transport, 2 runs (4 atoms, 3 bands): 9 s (92 irreducible k-points) and 12 s (228 irreducible k-points) on 4 vCPUs (AMD EPYC).", "Together these used 5.2 vCPU-minutes."]}}